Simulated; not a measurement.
{"formula": "Sr3WO6", "space_group": "R-3", "property": "elastic stiffness", "method": {"name": "r²SCAN, from the stresses under strains of about 1% with the atoms relaxed, at 0 K", "program": "dft", "known_error": "In our tests of r²SCAN on semiconductors and insulators without moments, the bulk modulus was typically 6% from the measured one (167 crystals), and the shear modulus 4%, mostly too high (57)."}, "notes": ["The constants are the independent ones, in Voigt's notation, with x along a and y in the plane of a and b.", "The first three moduli are a polycrystal's, as Hill's means of Reuss's and Voigt's bounds, and they give the sound speeds and the Debye temperature. The hydrostatic bulk modulus is a single crystal's, in the limit of zero pressure. The minimum conductivity is Cahill's estimate of what vibrations alone would carry in the same solid fully disordered, at high temperature, and isn't the crystal's.", "An elastically stable crystal can still have unstable vibrations.", "The values leave out spin–orbit coupling.", "The remaining notes are on the crystal's structure and ground state.", "In a wide-gap oxide of Ti, V, Nb, Ta, Mo or W, the gap in r²SCAN is typically 0 to 15% below the measured edge of absorption, by our tests."], "structure": {"cell": {"a": 9.828, "c": 11.479}, "sites": [["Sr", "18f", 0.0403, 0.2696, 0.2061], ["W", "3a", 0, 0, 0], ["W", "3b", 0, 0, 0.5], ["O", "18f", 0.0256, 0.1707, 0.9013], ["O", "18f", 0.0259, 0.1764, 0.4071]], "relaxed_in": "r²SCAN", "starting_structure": "a calculated one from the Alexandria database"}, "values": {"bulk_modulus_GPa": 103, "shear_modulus_GPa": 38.5, "young_modulus_GPa": 103, "poisson_ratio": 0.33, "elastically_stable": true, "elastic_constants_GPa": {"C11": 169, "C12": 70.1, "C13": 78.2, "C33": 139, "C44": 32.9, "C14": -0.5, "C15": 7.1}, "density_g_per_cm3": 5.63, "hydrostatic_bulk_modulus_GPa": 103, "bulk_modulus_bounds_GPa": [103, 103], "shear_modulus_bounds_GPa": [37.3, 39.7], "universal_anisotropy_index": 0.33, "bulk_over_shear_modulus": 2.67, "young_moduli_along_x_y_z_GPa": [117, 117, 87.5], "linear_compressibilities_along_x_y_z_per_TPa": [2.89, 2.89, 3.96], "longitudinal_sound_speed_km_per_s": 5.24, "transverse_sound_speed_km_per_s": 2.62, "mean_sound_speed_km_per_s": 2.93, "debye_temperature_K": 347, "minimum_lattice_thermal_conductivity_W_per_m_K": 0.92}, "ground_state": {"method": "r²SCAN", "program": "dft", "energy_above_hull_meV_per_atom": 22, "magnetic_order": "none"}, "notes_on_the_results": {"notes": ["The remaining notes are on the crystal's structure and ground state.", "The crystal lies 22 meV per atom above another structure of this formula, one from the Materials Project in space group P1."]}, "run_times": {"this_property": ["r²SCAN relaxation in a fixed cell for the elastic constants, 5 runs (20 atoms, 54 k-points): from 7 s (2 steps) to 20 s (5 steps) on 16 vCPUs (AMD EPYC), summing to 74 s."]}}